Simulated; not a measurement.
{"formula": "Y2AgF7", "space_group": "R-3m", "property": "large polarons", "method": {"name": "r²SCAN, by Fröhlich's model and Feynman's solution of it, from the band masses, the Born charges and the vibrations at Γ", "program": "dft", "known_error": "In our tests on six simple semiconductors and halides, the electrons' coupling lay within 20% of the value that follows from measurements in five (listed by Devreese, arXiv:cond-mat/0004497) and was half of it in CuCl (whose measured phonon we took from memory), and holes, edges of d or f bands and compounds of Pb, Bi or Po weren't tested."}, "notes": ["Masses are in electron masses, at the polar phonons' energy from each band edge, and α is the Fröhlich coupling. The model leaves out short-range forces, which can trap a carrier whatever its α.", "Here k is in the reciprocal vectors of the cell that is given.", "The remaining notes are on the crystal's structure and ground state.", "r²SCAN puts Cu's and Ag's filled d levels too high, so such a compound's gap is typically 1 to 2 eV too narrow, and can close."], "values": {"electron_frohlich_coupling": 4.71, "electron_polaron_binding_meV": 249, "electron_polaron_mass_m_e": 3.2, "hole_frohlich_coupling": 17.4, "hole_polaron_binding_meV": null, "hole_polaron_mass_m_e": null, "mean_longitudinal_polar_phonon_meV": 49}, "structure": {"cell": {"a": 3.937, "c": 32.615}, "sites": [["Ag", "3a", 0, 0, 0], ["Y", "6c", 0, 0, 0.4331], ["F", "3b", 0, 0, 0.5], ["F", "6c", 0, 0, 0.0848], ["F", "6c", 0, 0, 0.2194], ["F", "6c", 0, 0, 0.3672]], "relaxed_in": "r²SCAN", "starting_structure": "a calculated one, made by putting other elements into a structure from the Materials Project or the Crystallography Open Database and relaxing it with the learned potential PET-OMat"}, "ground_state": {"method": "r²SCAN", "program": "dft", "energy_above_hull_meV_per_atom": 64, "magnetic_order": "none"}, "notes_on_the_results": {"notes": ["ε∞ is 2.44 and ε₀ is 9.45, and 1/ε∞ − 1/ε₀, as a mean over directions, is 0.303. The longitudinal polar modes that screen most lie between 24 and 68 meV.", "Electrons, at Γ: the conductivity mass is 0.82, and α uses ⟨√m⟩² = 0.86. Summed over the polar modes, α is 4.71, and with a mean phonon of 49 meV the length √(ħ/2mω) is 9.5 Å. The polaron is bound by 249 meV, and its mass is 3.2.", "Holes, at the zone-boundary point k = (0, 0, 1.5): the conductivity mass is 11, and α uses ⟨√m⟩² = 12, over 2 bands. Summed over the polar modes, α is 17.39, and with a mean phonon of 50 meV the length √(ħ/2mω) is 2.5 Å. The polaron is bound by 1730 meV, and its mass is 62000. With the band's anisotropy, the coupling is taken to add to the polaron's mass as α = 23.55 would in a round band. The bands' mixing, which is left out, would make the polaron heavier. By direction and band, the masses run from about 2.7 to 180 or more, so one mass stands for them only roughly. The polaron's binding and mass count as no value, since so strongly coupled a carrier may well trap itself and hop, which a large polaron's model doesn't describe."]}, "run_times": {"this_property": ["r²SCAN DFPT Γ-point phonons, permittivity and Born charges with their ground state (10 atoms, 100 k-points, further k-points of its own for the field's response): 21 s on 16 vCPUs (AMD EPYC).", "r²SCAN single point with band energies, 2 runs (10 atoms, 100 k-points, bands at 56 k-points): 9 s each on 4 vCPUs (AMD EPYC).", "Together these used 6.8 vCPU-minutes."]}}